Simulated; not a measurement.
{"step": "Ti(CH3CH(CH2)CH3)(N(CH3)2)2Cl* + H* → Ti(N(CH3)2)2Cl* + CH3CH(CH3)CH3*", "abbreviations": {"CH3CH(CH2)CH3": "isobutyl, C4H9"}, "face": "γ-TiAl(110)", "about": "Part of a network of reactions for the thermal atomic layer deposition of TiAl on itself. The slab was cut from the crystal at rev-vdW-DF2's lattice (a = 2.808, c = 4.064 Å), and is 8.4 Å thick, with its lowest 57% of atoms held and Al outermost. Its indices are those of the usual four-atom cell, whose a is √2 times that one. In rev-vdW-DF2 it had the lowest surface energy, by only 1 to 3%, of 8 endings of 5 low-index faces that aren't polar, each in its smallest cell, at chemical potentials midway between those of the film's equilibria with its two neighbouring solids. In rev-vdW-DF2's tests of this slab with Cl, CO and an adatom, a finer k-mesh than the energies' moved an energy of adsorption by up to 0.02 eV (1.3%), a wider cell (where the site was the same) by 0.02 eV (1.4%), and more held layers by 0.09 eV (6.0%), where the percentages are of those energies' mean size. The film is taken to be this form of the crystal, though it may grow in another, or be amorphous. The clean slab has no moment in rev-vdW-DF2, but r²SCAN+rVV10 has a magnetic state that is 5 meV an atom lower, which isn't used.", "method": "Plane-wave PAW DFT in our DFT code. rev-vdW-DF2 made the structures and vibrations, from starts that learned potentials proposed, and r²SCAN+rVV10, optB88-vdW and RPBE are single points on those structures. optB88-vdW is close kin to rev-vdW-DF2, so their agreement shows little, and RPBE has no dispersion, so it binds large fragments too weakly. A star marks what is adsorbed. Each fragment is alone in its cell on a clean face, where a film that grows is crowded and rough. Energies are electronic, with no zero-point energy unless they say so. The slab is Al64Ti48, with its lowest 64 atoms held, in a cell of 1.83 nm² by 30 Å, with a dipole correction. Its k-mesh is 2×2 shifted for structures and 2×2 shifted for energies, which are extrapolated from a Gaussian smearing of 0.2 eV. Each energy had a search for lower electronic states. rev-vdW-DF2's also tested for a magnet, and the other methods have spin only where it found one. Wavenumbers are with the slab held still, so by the reduced mass the stretch of a bond to one of its atoms is too low, by up to about half where that atom is much the lighter. Reactants and products are each at their lowest found, and apart, from runs that aren't among those timed here. Atoms count as bonded within 1.22 times the sum of their covalent radii plus 0.1 Å, and hollows of different stacking aren't told apart.", "search": "The learned potential PET-MAD began 18 scans and 40 guesses with the bonds half made, and refined the lowest, which it also tried at 24 other places. Another learned potential climbed from 32 copies of the lowest tops. DFT tried 2 of the lowest paths, and a lower one may exist. Moves between sites and conformers are taken to be faster than the step. One calculator jumped between all these structures, which is the likely cause of any warning on its trajectory's energy.", "known_errors": ["Against 15 barriers of small molecules on Ru, Rh, Ir and NiAl, derived from measurements (three are those of functionals that match molecular beams, one of them RPBE), the mean absolute error was 0.41 eV (46% of the mean size) in rev-vdW-DF2, 0.50 (55%) in r²SCAN+rVV10, 0.35 (39%) in optB88-vdW and 0.16 (18%) in RPBE. On average rev-vdW-DF2 put the 7 from the gas 0.56 eV (77%) too low, the 5 splittings on the surface 0.29 eV (31%) too low and the 3 recombinations 0.28 eV (22%) too high. In rev-vdW-DF2, 29 differences between them of over 0.2 eV (0.87 on average) were 58% off, and 86% had the right sign. So rev-vdW-DF2 missed our pass mark (0.2 eV and 25%, with differences under 50% off and 85% right in sign). RPBE met it. Trends between faces are barely tested. No measured case had a halogen, a precursor or a large ligand, or was on Mo or a silicide.", "In all 26 whole reactions that were checked against tabulated enthalpies (of metal halides, carbonyls and RuO₄), all four methods put the way from the gaseous precursor to the film too far uphill, by a mean 1.6 to 1.9 eV a molecule (47% to 57% of the mean size). Their spread doesn't show this error, and how it's shared among the steps is unknown.", "A random 162 steps were searched again on PET-MAD alone, about three times as hard and from another seed. In rev-vdW-DF2 its top was over 0.1 eV lower (about 14% of a typical barrier) in 24, and that much higher in 11. Only 10 of the lower ones were converged saddles that lead to the products, and those were at most 0.5 eV lower.", "As a test of the program alone, VASP made r²SCAN+rVV10 single points on the same structures for 1099 steps of smaller fragments without spin. Its barriers differed from our DFT code's by a mean 0.004 eV (0.6% of their mean size), and by at most 0.03."], "outcome": "The top is a saddle that was converged on DFT's forces, with a negative curvature along its mode. DFT relaxations from its two sides gave the structures before and after it. Those could stop at 0.05 eV/Å, so either may be a shelf and no true minimum.", "top_above_the_reactants_eV": {"rev-vdW-DF2": 0.93, "r²SCAN+rVV10": 0.97, "optB88-vdW": 0.91, "RPBE": 0.72, "range": "0.25 eV, 28% of their mean size (0.06 eV without RPBE)"}, "reaction_energy_eV": {"rev-vdW-DF2": -0.49, "r²SCAN+rVV10": -0.45, "optB88-vdW": -0.53, "RPBE": -1.24, "range": "0.79 eV, 117% of their mean size (0.08 eV without RPBE)", "signs": "agree"}, "rates": {"about": "By transition-state theory, at kT/h over the highest in free energy of the top and the two sides, with no tunnelling, diffusion or count of equivalent paths. Where two fragments meet, a constant is per site, and is to be multiplied by both coverages. The adsorbate's atoms vibrate harmonically on a rigid slab, with imaginary modes and those under 50 cm⁻¹ raised to that, which understates the entropy of what is loosely bound.", "°C": [200, 300, 400], "forward": {"rev-vdW-DF2_zero_point_change_to_the_top_eV": -0.03, "rev-vdW-DF2_prefactor_over_the_top_at_300_°C_per_s": "1.3e+13", "log10_rate_constant_per_s": {"rev-vdW-DF2": [3.5, 5.2, 6.4], "r²SCAN+rVV10": [3.0, 4.8, 6.1], "optB88-vdW": [3.7, 5.4, 6.6], "RPBE": [5.7, 7.0, 8.0], "range": [2.7, 2.2, 1.9], "range_without_RPBE": [0.7, 0.6, 0.5]}}, "backward": {"rev-vdW-DF2_zero_point_change_to_the_top_eV": -0.1, "rev-vdW-DF2_prefactor_over_the_top_at_300_°C_per_s": "5.5e+09", "log10_rate_constant_per_s": {"rev-vdW-DF2": [-4.2, -1.8, -0.1], "r²SCAN+rVV10": [-4.2, -1.8, -0.1], "optB88-vdW": [-4.4, -1.9, -0.2], "RPBE": [-10.0, -6.6, -4.2], "range": [5.8, 4.8, 4.1], "range_without_RPBE": [0.2, 0.1, 0.1]}}}, "in_rev-vdW-DF2": {"apart": {"Ti(CH3CH(CH2)CH3)(N(CH3)2)2Cl*": "Ti to 4 Al and 1 Ti; C to 1 Al; N to 1 Al (×2); Cl to 1 Al", "H*": "H to 1 Al and 2 Ti", "Ti(N(CH3)2)2Cl*": "Ti to 4 Al and 1 Ti; N to 1 Al (×2)", "CH3CH(CH3)CH3*": "no bond to the slab"}, "along_the_path": {"before": {"eV_against_the_top_on_the_structures_mesh": -0.32, "parting_Ti1–C2_Å": 2.17, "forming_C2–H34_Å": 2.36, "bonded": "Ti to 4 Al and 1 Ti; N to 1 Al (×2); Cl to 1 Al; H to 1 Al"}, "top": {"eV_against_the_top_on_the_structures_mesh": 0.0, "parting_Ti1–C2_Å": 2.29, "forming_C2–H34_Å": 1.59, "bonded": "Ti to 4 Al and 1 Ti; N to 1 Al (×2); Cl to 1 Al; H to 1 Al"}, "after": {"eV_against_the_top_on_the_structures_mesh": -1.43, "parting_Ti1–C2_Å": 5.52, "forming_C2–H34_Å": 1.1, "bonded": "Ti to 4 Al and 1 Ti; N to 1 Al (×2); Cl to 1 Al"}}, "at_the_top": {"bonds_to_the_slab_Å": {"Ti1–Al(s)": [2.75, 2.92, 2.94, 3.16], "Ti1–Ti(s)": [3.02], "N19–Al(s)": [1.96], "N28–Al(s)": [1.97], "Cl33–Al(s)": [2.41], "H34–Al(s)": [1.96]}, "own_bonds_Å": {"Ti1–C2": 2.29, "C2–C5": 1.53, "C5–C7": 1.53, "C5–C11": 1.53, "Ti1–N19": 2.31, "C15–N19": 1.48, "N19–C20": 1.48, "Ti1–N28": 2.27, "C24–N28": 1.47, "N28–C29": 1.48, "Ti1–Cl33": 2.48, "Ti1–H34": 1.8}, "bader_charge_e": -1.6, "bader_charges_e": {"Ti1": 1.42, "C2": -0.25, "C5": 0.08, "C7": 0.01, "C11": 0.03, "C15": 0.3, "N19": -1.34, "C20": 0.29, "C24": 0.29, "N28": -1.35, "C29": 0.3, "Cl33": -0.78}, "work_function_eV": {"clean": 4.27, "with_it": 3.92}, "d_band_centre_of_the_bonded_atoms_when_clean_eV": 1.13, "largest_move_of_a_slab_atom_Å": 0.19, "wavenumbers_cm-1": "916i 40 57 71 77 90 107 122 134 149 159 180 191 201 209 214 232 235 246 253 255 263 276 285 298 307 318 337 369 403 430 432 448 486 493 497 577 779 817 891 894 899 922 937 969 993 1012 1019 1065 1069 1089 1091 1115 1120 1125 1150 1177 1194 1198 1283 1308 1347 1363 1374 1380 1387 1406 1409 1415 1417 1431 1434 1434 1436 1439 1440 1448 1454 1455 1457 1596 2790 2866 2877 2878 2883 2915 2916 2918 2921 2923 2930 2932 2984 2991 2996 2999 3003 3017 3026 3029 3033", "structure_Å": "Ti1 0.00 0.00 1.75; C2 0.35 -1.40 3.54; H3 0.95 -0.56 3.93; H4 -0.65 -1.35 4.00; C5 1.01 -2.74 3.86; H6 1.88 -2.87 3.18; C7 0.07 -3.93 3.64; H8 0.59 -4.88 3.85; H9 -0.29 -3.98 2.60; H10 -0.80 -3.86 4.30; C11 1.54 -2.75 5.30; H12 0.71 -2.63 6.02; H13 2.26 -1.93 5.48; H14 2.05 -3.70 5.53; C15 -2.64 -1.76 2.68; H16 -3.71 -1.95 2.48; H17 -2.50 -1.78 3.78; H18 -2.06 -2.58 2.24; N19 -2.23 -0.45 2.12; C20 -3.06 0.56 2.81; H21 -2.76 0.67 3.86; H22 -4.13 0.25 2.80; H23 -2.99 1.54 2.32; C24 3.02 -0.40 2.56; H25 2.94 -0.56 3.65; H26 2.80 -1.34 2.05; H27 4.09 -0.14 2.37; N28 2.14 0.68 2.11; C29 2.48 1.87 2.92; H30 2.03 2.78 2.51; H31 3.58 2.01 2.94; H32 2.13 1.75 3.97; Cl33 -0.54 2.31 2.47; H34 0.13 -1.78 2.01; Ti(s) -0.07 0.27 -1.26; Al(s) 2.25 1.05 0.18; Al(s) -0.09 2.72 0.14; Al(s) -2.40 -0.51 0.17; Al(s) -0.11 -2.21 0.12"}}, "notes": ["Whatever has over nine atoms other than H is in a wider cell than the rest. Each energy is taken against its own cell's clean slab."], "run_times": ["a search for a fragment's poses with the learned potential PET-MAD (145 atoms): 1,522 s on 16 vCPUs (AMD EPYC).", "a search for a step's saddles with the learned potential PET-MAD (146 atoms): 3,071 s on 16 vCPUs (AMD EPYC).", "rev-vdW-DF2 search for a saddle and its ends in our DFT code, with the learned potential PET-MAD choosing the steps (146 atoms): 3,958 s on 16 vCPUs (Intel Xeon).", "rev-vdW-DF2 relaxation of a slab in our DFT code (112 atoms): 58 s on 16 vCPUs (AMD EPYC).", "rev-vdW-DF2 single point on a slab in our DFT code, with a search for lower electronic states, 3 runs (112 to 146 atoms): 33 to 742 s each on 16 vCPUs (AMD EPYC).", "r²SCAN+rVV10 single point on a slab in our DFT code, with a search for lower electronic states, 2 runs (112 to 146 atoms): 129 to 187 s each on 16 vCPUs (AMD EPYC).", "optB88-vdW single point on a slab in our DFT code, with a search for lower electronic states, 2 runs (112 to 146 atoms): 51 to 112 s each on 16 vCPUs (AMD EPYC, Intel Xeon).", "RPBE single point on a slab in our DFT code, with a search for lower electronic states, 2 runs (112 to 146 atoms): 44 to 94 s each on 16 vCPUs (AMD EPYC, Intel Xeon).", "searches for saddles and their ends with a learned potential, and not DFT (146 atoms): 14 s on one shared H100.", "rev-vdW-DF2 force constants of an adsorbate by finite differences in our DFT code, 6 runs (146 atoms): 857 to 1,582 s each on 16 vCPUs (AMD EPYC)."]}